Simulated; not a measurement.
{"formula": "BiAs3Se6", "space_group": "P2_1/m", "property": "large polarons", "method": {"name": "r²SCAN+rVV10, by Fröhlich's model and Feynman's solution of it, from the band masses, the Born charges and the vibrations at Γ, with the response to a field in r²SCAN", "program": "dft", "known_error": "In our tests on six simple semiconductors and halides, the electrons' coupling lay within 20% of the value that follows from measurements in five (listed by Devreese, arXiv:cond-mat/0004497) and was half of it in CuCl (whose measured phonon we took from memory), and holes, edges of d or f bands and compounds of Pb, Bi or Po weren't tested."}, "notes": ["Spin–orbit coupling is left out. Where an edge is made of the levels of Bi or As or Se, other than s levels, it can change that carrier's mass severalfold, and the other values change with the mass.", "Masses are in electron masses, at the polar phonons' energy from each band edge, and α is the Fröhlich coupling. The model leaves out short-range forces, which can trap a carrier whatever its α.", "Here k is in the reciprocal vectors of the cell that is given.", "The remaining notes are on the crystal's structure and ground state.", "With spin–orbit coupling a gap in r²SCAN+rVV10 is usually too narrow, so it needn't be nearer the real one than the gap without."], "caution": "Some of these results are doubtful; see the notes after them.", "structure": {"cell": {"a": 11.719, "b": 3.839, "c": 12.047, "beta": 108.46}, "sites": [["Bi", "2e", 0.1729, 0.25, 0.5016], ["As", "2e", 0.3637, 0.25, 0.9472], ["As", "2e", 0.5997, 0.25, 0.6326], ["As", "2e", 0.9162, 0.25, 0.1572], ["Se", "2e", 0.1398, 0.25, 0.9868], ["Se", "2e", 0.2478, 0.25, 0.2969], ["Se", "2e", 0.5604, 0.25, 0.8958], ["Se", "2e", 0.6031, 0.25, 0.4345], ["Se", "2e", 0.7398, 0.25, 0.2204], ["Se", "2e", 0.9836, 0.25, 0.6299]], "relaxed_in": "r²SCAN+rVV10", "starting_structure": "a calculated one from the Alexandria database"}, "values": {"electron_frohlich_coupling": null, "electron_polaron_binding_meV": null, "electron_polaron_mass_m_e": null, "hole_frohlich_coupling": null, "hole_polaron_binding_meV": null, "hole_polaron_mass_m_e": null, "mean_longitudinal_polar_phonon_meV": null}, "ground_state": {"method": "r²SCAN+rVV10", "program": "dft", "energy_above_hull_meV_per_atom": 34, "magnetic_order": "none"}, "notes_on_the_results": {"notes": ["A polar vibration is so soft that the coupling depends on small errors in the forces. The lowest polar one lies at 19 cm⁻¹, and its kinetic energy is 49% Se, 28% Bi and 22% As. Adding (2.5 meV)² to the square of each vibration's energy changes the coupling by more than our limit of 8%.", "ε∞ is 15.81 and ε₀ is 76.0, and 1/ε∞ − 1/ε₀, as a mean over directions, is 0.0498. The longitudinal polar modes that screen most lie between 7 and 27 meV. One mean stands for them only roughly. Of all this, only ε∞ counts as a value.", "Electrons, at a point near k = (0.02, 0, 0.24): the conductivity mass is 0.24, and α uses ⟨√m⟩² = 0.31. Summed over the polar modes, α is 0.91, and with a mean phonon of 15 meV the length √(ħ/2mω) is 28.5 Å. The polaron is bound by 13.9 meV, and its mass is 0.30. With the band's anisotropy, the coupling is taken to add to the polaron's mass as α = 1.08 would in a round band. By direction and band, the masses run from about 0.12 to 1.5 or more, so one mass stands for them only roughly. None of these numbers for the electrons counts as a value, since they rest on that soft vibration.", "Holes, at a point near k = (0.51, 0.16, −0.43): the conductivity mass is 0.59, and α uses ⟨√m⟩² = 0.72. Summed over the polar modes, α is 1.29, and with a mean phonon of 16 meV the length √(ħ/2mω) is 18.3 Å. The polaron is bound by 20.7 meV, and its mass is 0.80. With the band's anisotropy, the coupling is taken to add to the polaron's mass as α = 1.61 would in a round band. By direction and band, the masses run from about 0.37 to 3.7 or more, so one mass stands for them only roughly. None of these numbers for the holes counts as a value, since they rest on that soft vibration.", "The lowest vibration at Γ, at 19 cm⁻¹, is too near zero to tell whether the crystal would distort.", "With so narrow a calculated gap, ε∞ and a light band's mass can be far off, and the polarons' values with them.", "The remaining notes are on the crystal's structure and ground state.", "The ground state's band edges weren't searched for again with spin–orbit coupling, so its gap with that may be too wide.", "Spin–orbit coupling narrows the gap in r²SCAN+rVV10 little, if at all. In our tests on such compounds of Pb, Bi or Po, that gap was typically 20 to 30% narrower than HSE06's, which may itself be too wide."]}, "run_times": {"this_property": ["r²SCAN+rVV10 finite-difference Γ-point phonons with their ground state, 2 runs (20 atoms): 6.3 min (48 k-points) and 21 min (168 k-points) on 16 vCPUs (AMD EPYC).", "r²SCAN DFPT permittivity and Born charges with their ground state (20 atoms, 48 k-points, 144-point k-mesh for the density and further k-points of its own for the field's response): 8.1 min on 16 vCPUs (AMD EPYC).", "r²SCAN+rVV10 single point with band energies, 4 runs (20 atoms, 48 k-points): from 10 s (bands at 1 k-point) to 73 s (bands at 393 k-points) on 16 vCPUs (AMD EPYC), summing to 2.4 min.", "Together these used 10 vCPU-hours."]}}